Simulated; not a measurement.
{"formula": "TiOsSi", "space_group": "Ima2", "property": "Bader charges", "method": {"name": "r²SCAN, with Bader's analysis of the density", "program": "our DFT code", "known_error": "In our tests on over 100 crystals, our DFT code's and VASP's mean charges of an element differed by 0.01 e in the median, and by about 0.3 e at most, in perchlorates, where our DFT code's match a calculation with all the electrons."}, "notes": ["Sites are numbered by element in the order of the structure's list, and are given only where an element's atoms differ by 0.05 e or more.", "A Bader charge is not an oxidation state: in a salt it's usually smaller, and in an alloy it also counts how the atoms share the space.", "Our own script averages the atoms' charges, and gives any maximum of the density on a bond between two like atoms of a non-metal or metalloid to those atoms.", "Electrons between the atoms, as in an electride, count as an atom's unless the density has a maximum there.", "The values leave out spin–orbit coupling."], "caution": "The crystal's structure or ground state is in some doubt; see the notes after the results.", "structure": {"cell": {"a": 7.091, "b": 11.164, "c": 6.471}, "sites": [["Ti", "4b", 0.25, 0.0035, 0], ["Ti", "4b", 0.25, 0.2241, 0.3521], ["Ti", "4b", 0.25, 0.6961, 0.8777], ["Os", "4a", 0, 0, 0.3287], ["Os", "8c", 0.0358, 0.6269, 0.2075], ["Si", "4b", 0.25, 0.0322, 0.5905], ["Si", "8c", 0.0072, 0.6673, 0.579]], "relaxed_in": "r²SCAN", "starting_structure": "a calculated one from the Materials Project"}, "values": {"mean_charges_e": {"Ti": 1.49, "Os": -1.39, "Si": -0.1}, "charges_of_unlike_sites_e": {"Os1": -1.29, "Os2": -1.45, "Si1": 0.56, "Si2": -0.43}, "mean_basin_volumes_Å3": {"Ti": 9.4, "Os": 20.0, "Si": 13.3}}, "ground_state": {"method": "r²SCAN", "program": "our DFT code", "energy_above_hull_meV_per_atom": 0, "magnetic_order": "none"}, "notes_on_the_results": {"notes": ["The remaining notes are on the crystal's structure and ground state.", "Learned potentials relaxed some other structures of this formula and put them higher, and DFT didn't calculate them, so one may still be lower."]}, "run_times": {"this_property": ["Our DFT code, r²SCAN single point with Bader charges (18 atoms, 384 k-points): 35 s on 16 vCPUs (AMD EPYC)."]}}